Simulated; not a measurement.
{"formula": "CoNi15Al4", "space_group": "P4/mmm", "property": "magnetic moments under pressure", "method": {"name": "r²SCAN, from cells of slightly less and more volume with the shape and atoms relaxed, at 0 K", "program": "dft", "known_error": "In our tests of r²SCAN on three strongly magnetic metals, the net moment's fall with pressure was within 12% of the measured one in two of them, but three times too small in YFe₂, and in 29 crystals whose d ln m/d ln V was 1 or more, another meta-GGA found no magnetic order in half, and typically differed by a factor of two in the rest."}, "notes": ["The remaining notes are on the crystal's structure and ground state.", "r²SCAN puts the magnetic metals Cr, Fe and Co too low in energy beside many of their compounds, so one that has been made can seem unstable, most of all where that element is among its competing phases.", "r²SCAN can give a metal moments that are too large, or that the real one lacks, and can choose the wrong order."], "caution": "Some of these results are doubtful; see the notes after them.", "values": {"log_moment_slope_with_log_volume": 0.82, "hydrostatic_bulk_modulus_GPa": 205}, "structure": {"cell": {"a": 3.516, "c": 17.628}, "sites": [["Co", "1a", 0, 0, 0], ["Ni", "1c", 0.5, 0.5, 0], ["Ni", "2e", 0, 0.5, 0.5], ["Ni", "2h", 0.5, 0.5, 0.1987], ["Ni", "2h", 0.5, 0.5, 0.3995], ["Ni", "4i", 0, 0.5, 0.0978], ["Ni", "4i", 0, 0.5, 0.2993], ["Al", "2g", 0, 0, 0.1998], ["Al", "2g", 0, 0, 0.3999]], "relaxed_in": "r²SCAN", "starting_structure": "a calculated one from the Alexandria database"}, "ground_state": {"method": "r²SCAN", "program": "dft", "energy_above_hull_meV_per_atom": 5, "magnetic_order": "ferromagnetic"}, "notes_on_the_results": {"notes": ["With 2% less and more volume (steps of 0.02 in ln V), and the shape and atoms relaxed, in the same magnetic order, the pressure changes by +4.28 and −3.90 GPa, which is a bulk modulus of 205 GPa. Each 1% of volume changes a by 0.34% and c by 0.33%.", "The integral of the spin density's size, which is 0.54 μB per atom, changes by −1.65% when squeezed and by +1.63% when stretched, so d ln m/d ln V is 0.82. The net moment changes by −0.095 and +0.092 μB per formula unit.", "Its elastic constants didn't settle whether the structure is mechanically stable, and these results are for it with its symmetry kept."]}, "run_times": {"this_property": ["r²SCAN relaxation in a fixed cell, 5 runs (20 atoms, 392 k-points, spin-polarised): from 66 s (1 step) to 1.9 min (3 steps) on 16 vCPUs (Intel Xeon), summing to 7.8 min."]}}